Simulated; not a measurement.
{"formula": "HfS2", "space_group": "P6_3/mmc", "property": "point defect", "of": {"defect": "S vacancy"}, "method": {"name": "DD-RSH-CAM supercell at one k-point, with the atoms held where r²SCAN+rVV10 left them after a search in PBEsol, and corrected for its size", "program": "VASP 6.6.1, with our DFT code for the band gap and the permittivities, and pydefect 0.10.1 for the correction", "known_error": "Seven anion vacancies' levels were 0.2 eV from measured ones on average."}, "notes": ["Charges from +2 to 0 were calculated, in a supercell of 54 atoms whose images lie 10.9 Å apart. There, at one mean-value k-point, away from Γ, VASP relaxed five defect structures with PBEsol, and then, with r²SCAN+rVV10, the best at each charge that the defect held. A relaxation stops, often at its first step in the second functional, once it is predicted to gain under 4 meV more in the first or 8 meV in the second, and that gain is counted. One that runs out of steps may have up to 50 meV left. The size correction (after Kumagai and Oba) uses a static permittivity of 4 to 32 by axis.", "The remaining notes are on the crystal's structure and ground state.", "The gap in r²SCAN+rVV10 is typically 20 to 30% too narrow, by our tests."], "caution": "Some of these results are doubtful; see the notes after them.", "values": {"stable_charges": null, "transition_levels": null}, "structure": {"cell": {"a": 3.63, "c": 12.9}, "sites": [["Hf", "2a", 0, 0, 0], ["S", "4f", "1/3", "2/3", 0.1114]], "relaxed_in": "r²SCAN+rVV10", "starting_structure": "a calculated one from the Alexandria database"}, "ground_state": {"method": "r²SCAN+rVV10", "program": "our DFT code", "energy_above_hull_meV_per_atom": 26, "magnetic_order": "none"}, "notes_on_the_results": {"notes": ["VASP then ran DD-RSH-CAM on three of the defect's structures and on the perfect cell, with the atoms held. Those are the states that were stable in r²SCAN or might become so, and the hybrid hasn't tested any other charge. The valence-band top is the perfect cell's highest level, moved by r²SCAN's step from its k-point to the true top, and the gap of 2.2 eV is DD-RSH-CAM's by our DFT code. These values leave out spin–orbit coupling, which narrows the ground state's gap by 0.03 eV. DD-RSH-CAM's share of exact exchange falls from 100% at short range to 15% at long range, which is the inverse of the crystal's electronic permittivity, and is half way between at 0.4 Å. Where a band edge is made of d levels whose shell isn't full, DD-RSH-CAM's gap can be far too wide: by 1 to 3 eV in the monoxides from MnO to NiO (Liu et al., 2020, J. Phys.: Condens. Matter 32, 015502). In our tests it is 0.7 eV too wide in TiO₂, whose shell is empty, and in LiCoO₂, whose cobalt has no moment, it is 6.5 eV where HSE06 gives 4.2.", "Its levels in DD-RSH-CAM aren't settled, since at a charge of 0 a carrier has a wide orbital, which in so small a cell gains up to 0.2 eV too much by exchange with itself.", "Counting from the valence-band top, the study from r²SCAN+rVV10's energies, in HSE06's gap of 1.9 eV, has (+2/+1) at 1.56 eV; (+1/0) not settled. That puts (+2/+1) 0.32 eV below HSE06's conduction-band bottom.", "These further numbers aren't settled. By DD-RSH-CAM's own states, at +2, +1 and 0, (+2/+1) lies 0.68 eV below the conduction-band bottom, and (+1/0) lies 0.26 eV below the conduction-band bottom. The energy of so spread an electron depends on the cell. At its one k-point, the perfect crystal's lowest empty level lies 0.24 eV above the conduction-band bottom, and the electron gains up to 0.25 eV by exchange with itself.", "The remaining notes are on the crystal's structure and ground state.", "The crystal lies 26 meV per atom above another structure of this formula, in space group P-3m1."]}, "run_times": {"this_property": ["Our DFT code, r²SCAN DFPT permittivity and Born charges with their ground state (6 atoms, 192 k-points, 576-point k-mesh for the density and further k-points of its own for the field's response): 57 s on 4 vCPUs (AMD EPYC).", "Our DFT code, RPA@r²SCAN dielectric matrix at one q-point with its ground state (6 atoms, 9 k-points, 1,322 empty bands, 150 eV screening cutoff): 16 s on 16 vCPUs (AMD EPYC).", "Our DFT code, DD-RSH-CAM single point (6 atoms, 192 k-points): 37 s on 16 vCPUs (AMD EPYC).", "Our DFT code, DD-RSH-CAM's screened stand-in single point with band energies (6 atoms, 192 k-points, bands at 1 k-point): 50 s on 16 vCPUs (AMD EPYC).", "Our DFT code, r²SCAN single point, 2 runs (6 atoms): 3 s (98 k-points) and 3 s (300 k-points) on 4 vCPUs (AMD EPYC).", "Our DFT code, r²SCAN single point with band energies, 3 runs (6 atoms): from 4 s (98 k-points, bands at 35 k-points) to 8 s (192 k-points, bands at 4 k-points) on 4 vCPUs (AMD EPYC), summing to 17 s.", "Our DFT code, HSE06 single point with band energies (6 atoms, 192 k-points, bands at 1 k-point): 39 s on 16 vCPUs (AMD EPYC).", "Our DFT code, r²SCAN DFPT Γ-point phonons, permittivity and Born charges with their ground state (6 atoms, 192 k-points, 576-point k-mesh for the density and further k-points of its own for the field's response): 39 s on 16 vCPUs (AMD EPYC).", "pydefect, finite-size charge corrections, 8 runs: 2 to 4 s each on 4 vCPUs, summing to 21 s.", "Its runs, timed or not, include those on the perfect crystal, and the semilocal search for the defect's structures."]}}